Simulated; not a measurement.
{"formula": "Sr4Se3S", "space_group": "R-3m", "property": "point defect", "of": {"defect": "interstitial H"}, "method": {"name": "DD-RSH-CAM supercell at one k-point, with the atoms held where r²SCAN+rVV10 left them after a search in PBEsol, and corrected for its size", "program": "VASP 6.6.1, with our DFT code for the band gap and the permittivities, and pydefect 0.10.1 for the correction", "known_error": "Hydrogen's levels were 0.13 eV from measured ones on average in eight semiconductors, though in wide gaps it came out deep where a shallow state is also seen."}, "notes": ["Charges from +1 to −1 were calculated, in a supercell of 56 atoms whose images lie 11.6 Å apart. There, at one mean-value k-point, away from Γ, VASP relaxed eleven defect structures with PBEsol, and then, with r²SCAN+rVV10, the best at each charge that the defect held. A relaxation stops, often at its first step in the second functional, once it is predicted to gain under 4 meV more in the first or 8 meV in the second, and that gain is counted. One that runs out of steps may have up to 50 meV left. The size correction (after Kumagai and Oba) uses a static permittivity of 10.2.", "Only its likeliest places were calculated, so a lower one may have been missed. Only the nearest neighbours are listed, so longer bonds may be left out.", "The remaining notes are on the crystal's structure and ground state.", "The gap in r²SCAN+rVV10 is typically 20 to 30% too narrow, by our tests."], "values": {"host_band_gap_eV": 3.78, "stable_charges": [1, -1], "transition_levels": [{"charges": "+1/-1", "above_valence_band_eV": 2.35, "below_conduction_band_eV": 1.43}]}, "structure": {"cell": {"a": 4.373, "c": 42.869}, "sites": [["Sr", "6c", 0, 0, 0.127], ["Sr", "6c", 0, 0, 0.3757], ["Se", "3a", 0, 0, 0], ["Se", "6c", 0, 0, 0.2486], ["S", "3b", 0, 0, 0.5]], "relaxed_in": "r²SCAN+rVV10", "starting_structure": "a calculated one from the Materials Project"}, "ground_state": {"method": "r²SCAN+rVV10", "program": "our DFT code", "energy_above_hull_meV_per_atom": 4, "magnetic_order": "none"}, "notes_on_the_results": {"notes": ["VASP then ran DD-RSH-CAM on three of the defect's structures and on the perfect cell, with the atoms held. Those are the states that were stable in r²SCAN or might become so, and the hybrid hasn't tested any other charge. The valence-band top is the perfect cell's highest level, moved by r²SCAN's step from its k-point to the true top, and the gap of 3.8 eV is DD-RSH-CAM's by our DFT code. DD-RSH-CAM's share of exact exchange falls from 100% at short range to 22% at long range, which is the inverse of the crystal's electronic permittivity, and is half way between at 0.4 Å.", "As the Fermi level rises through the gap, the defect's charge goes from +1 to −1. (+1/−1) lies 2.35 eV above the valence-band top and 1.43 eV below the conduction-band bottom. It takes more than one electron at once (negative U), and there the charge 0 lies 0.67 eV higher.", "Counting from the valence-band top, the study from r²SCAN+rVV10's energies, in HSE06's gap of 3.1 eV, has (+1/−1) at 1.75 eV. That puts (+1/−1) 1.34 eV below HSE06's conduction-band bottom.", "At a charge of +1, it has 1 S at 1.37 Å. At a charge of −1, it has 4 Sr at 2.39 to 2.45 Å, 3 S at 2.88 Å and 1 Se at 2.88 Å."]}, "run_times": {"this_property": ["Our DFT code, r²SCAN DFPT permittivity and Born charges with their ground state (8 atoms, 49 k-points, further k-points of its own for the field's response): 29 s on 4 vCPUs (Intel Xeon 6975P-C).", "Our DFT code, RPA@r²SCAN dielectric matrix at one q-point with its ground state (8 atoms, 4 k-points, 987 empty bands, 150 eV screening cutoff): 20 s on 16 vCPUs (Intel Xeon).", "Our DFT code, DD-RSH-CAM single point (8 atoms, 49 k-points): 60 s on 16 vCPUs (Intel Xeon).", "Our DFT code, DD-RSH-CAM's screened stand-in single point with band energies (8 atoms, 49 k-points, bands at 1 k-point): 51 s on 16 vCPUs (Intel Xeon).", "Our DFT code, r²SCAN single point, 2 runs (8 atoms): 5 s (49 k-points) and 12 s (196 k-points) on 4 vCPUs (AMD EPYC).", "Our DFT code, r²SCAN single point with band energies, 2 runs (8 atoms, 49 k-points): 9 s (bands at 9 k-points) and 11 s (bands at 41 k-points) on 4 vCPUs (AMD EPYC).", "Our DFT code, HSE06 single point with band energies (8 atoms, 49 k-points, bands at 1 k-point): 26 s on 16 vCPUs (AMD EPYC).", "Our DFT code, r²SCAN single point with band energies (8 atoms, 100 k-points, bands at 4 k-points): 16 s on 4 vCPUs (Intel Xeon).", "Our DFT code, r²SCAN DFPT Γ-point phonons, permittivity and Born charges with their ground state (8 atoms, 49 k-points, further k-points of its own for the field's response): 14 s on 16 vCPUs (AMD EPYC).", "pydefect, finite-size charge corrections, 13 runs: 2 to 4 s each on 4 vCPUs, summing to 32 s.", "Its runs, timed or not, include those on the perfect crystal, and the semilocal search for the defect's structures."]}}